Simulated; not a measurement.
{"formula": "NiWO4", "space_group": "C2/m", "property": "lattice thermal conductivity", "of": {"temperature_K": 300}, "method": {"name": "the phonons' Boltzmann equation with three-phonon, four-phonon and isotope scattering but none by spins, and wave-like tunnelling between branches, on forces from r²SCAN+U", "program": "The DFT code, phono3py 4.13 and FourPhonon 1.3, with our own scripts for the force constants", "known_error": "In our test of r²SCAN near 300 K on 44 crystals that are bonded in three dimensions, it lay typically 13% above single crystals' measured values and 50% above polycrystals', and one in ten was off by a factor of 2. None of those was a metal or a magnet, or held hydrogen."}, "notes": ["The crystal is taken as perfectly ordered, and any mixing of its elements on one kind of site, as in a solid solution, would usually lower the conductivity, and greatly if their masses differ widely.", "The conductivity is a mean over directions, for the perfect lattice as it is at 0 K, whether or not that survives to this temperature.", "The force constants were fitted to the forces in 70 randomly displaced supercells, with Born charges found by perturbation theory with PBEsol+U, on the crystal as relaxed in that, with a U of 6.2 eV on Ni and 6.2 eV on W.", "The forces are those of the ferromagnetic state that was calculated, at 0 K. Heat that the spins carry is left out, and so is their scattering of phonons. That scattering would lower the lattice's part, above all where the spins are disordered. In our test at 300 K, MnF₂, MnO and MnTe, and NiO and Fe₂O₃ with a U, came out at 0.7 to 1.4 times their measured conductivities, but Cr₂O₃ at 3.4 times.", "The strongest bonds set the cubic forces' share, which says little of a loosely held atom.", "The carriers' medians are weighted by the heat that each mode carries, and that of the free path needn't be the product of the other two. These medians follow whichever modes still carry the heat, so more scattering can raise them.", "Branches are counted from the lowest at each wavevector.", "The phonons' mesh has 250 wavevectors, and a listed mode's share of the heat is that of all its equivalent wavevectors together. The modes nearest Γ also stand for the longer waves that the mesh misses, so their shares, and those of the lowest frequencies, depend on the mesh.", "Tunnelling between branches is in the conductivity, and is left out of the shares of the heat and of the medians.", "An element's sites are numbered in the order in which the structure lists them.", "The heat capacity and the diffusivity too are the vibrations' alone.", "Wavevectors q are in the reciprocal axes of the conventional cell.", "The values leave out spin–orbit coupling.", "The remaining notes are on the crystal's structure and ground state.", "In our tests on oxides of divalent Mn or Ni, the gap in r²SCAN with a U was mostly too narrow, by up to 1.8 eV.", "r²SCAN+U can choose the wrong magnetic order, or give one to a crystal that really has none."], "caution": "The crystal's structure or ground state is in some doubt; see the notes after the results.", "values": {"conductivity_W_per_m_K": 5.8, "conductivity_by_axis_W_per_m_K": {"a": 6.2, "b": 5.2, "c": 5.7}, "principal_conductivities_W_per_m_K": [5.2, 5.7, 6.3], "isotopically_pure_conductivity_W_per_m_K": 5.8, "conductivity_in_100_nm_grains_W_per_m_K": 3.4, "conductivity_by_axis_within_one_100_nm_grain_W_per_m_K": {"a": 3.5, "b": 3.1, "c": 3.8}, "frequency_below_which_heat_is_carried_in_100_nm_grains_cm-1": {"50%": 64, "90%": 214}, "percent_of_heat_by_the_lowest_three_branches_in_100_nm_grains": 72, "lattice_thermal_diffusivity_mm2_per_s": 2.3, "isochoric_heat_capacity_MJ_per_m3_K": 2.48, "heat_carriers": {"median_free_path_nm": 66, "median_speed_km_per_s": 2.6, "median_lifetime_ps": 16, "percent_of_heat_capacity_that_carries_half_the_heat": 0.61}, "frequency_below_which_heat_is_carried_cm-1": {"50%": 52, "90%": 117}, "percent_of_heat_by_frequency_cm-1": {"0 to 25": 11, "25 to 50": 35, "50 to 75": 32, "75 to 100": 10, "100 to 125": 3, "125 to 150": 1, "150 to 175": 1, "175 to 200": 1, "200 to 225": 1, "225 to 250": 1, "over 250": 4}, "percent_of_heat_by_branch": {"1": 41, "2": 22, "3": 20, "4": 3, "5": 1, "6": 2, "7 to 72": 11}, "modes_that_carry_the_most_heat": [{"branch": 1, "at": "q = (1/5, 0, 0)", "equivalent_wavevectors": 2, "frequency_cm-1": 20, "speed_km_per_s": 2.7, "lifetime_ps": 270, "percent_of_heat": 6.7}, {"branch": 1, "at": "q = (0, 1/5, 0)", "equivalent_wavevectors": 2, "frequency_cm-1": 18, "speed_km_per_s": 2.4, "lifetime_ps": 170, "percent_of_heat": 3.6}, {"branch": 2, "at": "q = (1/5, 1/5, 0)", "equivalent_wavevectors": 4, "frequency_cm-1": 27, "speed_km_per_s": 2.4, "lifetime_ps": 92, "percent_of_heat": 3.3}, {"branch": 1, "at": "q = (1/5, 1/5, 0)", "equivalent_wavevectors": 4, "frequency_cm-1": 25, "speed_km_per_s": 2.3, "lifetime_ps": 100, "percent_of_heat": 3.2}, {"branch": 3, "at": "q = (1/5, 0, 0)", "equivalent_wavevectors": 2, "frequency_cm-1": 41, "speed_km_per_s": 5.3, "lifetime_ps": 32, "percent_of_heat": 3.0}, {"branch": 3, "at": "q = (0, 1/5, 0)", "equivalent_wavevectors": 2, "frequency_cm-1": 41, "speed_km_per_s": 5.2, "lifetime_ps": 26, "percent_of_heat": 2.6}, {"branch": 3, "at": "q = (1/5, 1/5, −1/5)", "equivalent_wavevectors": 4, "frequency_cm-1": 65, "speed_km_per_s": 4.8, "lifetime_ps": 16, "percent_of_heat": 2.5}, {"branch": 1, "at": "q = (0, 1/5, 1/5)", "equivalent_wavevectors": 4, "frequency_cm-1": 33, "speed_km_per_s": 2.9, "lifetime_ps": 39, "percent_of_heat": 2.1}], "heat_capacity_weighted_anharmonic_linewidth_percent_of_frequency": 1.8, "cubic_forces_at_classical_thermal_displacements_percent_of_harmonic": 14, "four_phonon_percent_of_heat_carrying_phonons_scattering": 5, "tunnelling_percent_of_conductivity": 6}, "structure": {"cell": {"a": 9.634, "b": 8.781, "c": 7.724, "beta": 114.43}, "sites": [["Ni", "4g", 0, 0.1876, 0], ["Ni", "4i", 0.1873, 0, 0.3429], ["W", "4h", 0, 0.2152, 0.5], ["W", "4i", 0.2159, 0, 0.8631], ["O", "4i", 0.1516, 0, 0.0627], ["O", "4i", 0.1501, 0, 0.5866], ["O", "8j", 0.0049, 0.1503, 0.7392], ["O", "8j", 0.1564, 0.3369, 0.5768], ["O", "8j", 0.162, 0.3439, 0.0794]], "relaxed_in": "r²SCAN+U (U = 2.4 eV on Ni and 3 eV on W)", "starting_structure": "a guess, made by putting other elements into another crystal's structure, and relaxing or resizing it with learned potentials"}, "ground_state": {"method": "r²SCAN+U", "program": "dft", "energy_above_hull_meV_per_atom": 35, "magnetic_order": "ferromagnetic", "kind_of_order_is_decided_in_this_method": false}, "notes_on_the_results": {"notes": ["The direction of the lowest principal value lies along b.", "The conductivity would be 6% higher without four-phonon scattering, and unchanged in the relaxation-time approximation.", "Our own correction for the longest sound waves, which phono3py's mesh samples poorly, gives 17% of the conductivity.", "The grains' walls are taken to scatter every phonon. The conductivity in grains includes 0.35 W/(m K) of tunnelling, which was calculated again with the walls' scattering added to the modes' widths. The values by axis within one grain include tunnelling.", "Tunnelling isn't calculated again for the mean values without four-phonon scattering and with one isotope of each element, but is held at 0.35 W/(m K).", "By the fitted force constants, the lowest optical mode at Γ is 77 cm⁻¹, with 70% of its kinetic energy on W (45% on W1 and 25% on W2), 19% on Ni (12% on Ni2) and 11% on O; and the lowest mode of the waves that double the cell, at q = (1/2, 1/2, 0), is 47 cm⁻¹, moving the atoms mostly along c, with 63% of its kinetic energy on W (32% on W1 and 32% on W2), 19% on O and 18% on Ni. A mode can be low because its atoms are heavy, so these shares needn't show which atom is held most loosely.", "A separate calculation of its harmonic spectrum, by frozen waves, found no imaginary mode at its own wavevectors.", "The remaining notes are on the crystal's structure and ground state.", "The crystal lies 35 meV per atom above another structure of this formula, a measured one (COD 8103678) in space group P2/c.", "The magnetic order is undecided, since the lowest states are too close to rank with confidence.", "The gap depends on the order: in r²SCAN+U and on the same k-points, another state, with opposed spins and no net moment, has a gap that is 0.25 eV wider."]}, "run_times": {"this_property": ["Drawing of randomly displaced supercells: 2 s on 4 vCPUs (Intel Xeon).", "r²SCAN+U single point, 74 runs (spin-polarised): from 13 s (72 atoms, 4 k-points) to 2.7 min (120 atoms, 4 k-points) on 16 vCPUs, summing to 50 min.", "PBEsol+U single point (24 atoms, 36 k-points, spin-polarised): 26 s on 4 vCPUs (Intel Xeon).", "PBEsol+U single point (24 atoms, 147 k-points, spin-polarised): 20 s on 16 vCPUs (AMD EPYC).", "PBEsol+U relaxation (24 atoms, 36 k-points, spin-polarised, 7 steps): 15 s on 16 vCPUs (AMD EPYC).", "PBEsol+U single point with band energies, 3 runs (24 atoms, 147 k-points, spin-polarised): from 22 s (bands at 15 k-points) to 44 s (bands at 92 k-points) on 16 vCPUs (AMD EPYC), summing to 95 s.", "PBEsol+U DFPT permittivity and Born charges with their ground state (24 atoms, 36 k-points, further k-points of its own for the field's response, spin-polarised): 61 s on 16 vCPUs (AMD EPYC).", "phono3py and FourPhonon, phonon Boltzmann transport with three-phonon scattering and randomly sampled four-phonon processes, after a fit of force constants to given forces (24 atoms, 250 three-phonon q-points): 6.0 min on 16 vCPUs (AMD EPYC).", "Together these used 16 vCPU-hours."]}}